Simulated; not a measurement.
{"formula": "Fe3O2F4", "space_group": "P1", "property": "relaxed structure and formation energy", "method": {"name": "r²SCAN+U (U = 2.5 eV on Fe)", "program": "dft", "known_error": "On oxides and halides with a U in our tests, it missed measured formation enthalpies by 0.03 eV per atom and volumes by 1% on average. Its competing phases and elements may have used any of our builds. Put on one zero, their energies agreed within 0.13 meV per atom in nine of ten, but about one magnetic run in fifty ended in another state."}, "notes": ["A learned potential took the relaxation's first steps, and DFT finished it. No distortion of lower symmetry was looked for, except any that an order of spins or orbitals brings, so the crystal may be unstable against one.", "The hull is built from a list of measured and predicted phases of these elements, in the same method. Most of those were relaxed by a learned potential and then loosely by DFT, which in a few left the potential's cell as it was.", "The energies of the metals with a U, and of O₂, F₂ and Cl₂, each have a shift that is fitted to measured formation enthalpies.", "In our tests on fluorides of Cr and Co, the method favoured the metal's higher valence by about 0.2 eV per metal atom, which bears on the energy above the hull.", "A label such as Fe1 counts that element's sites, in the structure's order.", "The formation energy is relative to Fe's fitted energy, O₂'s fitted energy and F₂'s fitted energy.", "In our tests on five chlorides and bromides, the gap in r²SCAN with a U was up to 1.5 eV too narrow. We have tested no fluoride, whose gap may be several eV too narrow.", "r²SCAN+U can choose the wrong magnetic order, or give one to a crystal that really has none."], "caution": "Some of these results are doubtful; see the notes after them.", "structure": {"cell": {"a": 5.638, "b": 5.626, "c": 7.243, "alpha": 72.81, "beta": 72.43, "gamma": 73.74}, "sites": [["Fe", "1a", 0, 0, 0], ["Fe", "1a", 0.0183, 0.0233, 0.4965], ["Fe", "1a", 0.341, 0.3387, 0.6592], ["Fe", "1a", 0.3784, 0.3148, 0.1621], ["Fe", "1a", 0.6582, 0.6559, 0.8054], ["Fe", "1a", 0.6929, 0.7106, 0.3315], ["O", "1a", 0.2404, 0.2366, 0.4588], ["O", "1a", 0.4398, 0.436, 0.8647], ["O", "1a", 0.641, 0.0308, 0.1618], ["O", "1a", 0.7904, 0.7865, 0.5284], ["F", "1a", 0.047, 0.6166, 0.1655], ["F", "1a", 0.1157, 0.1008, 0.1957], ["F", "1a", 0.3227, 0.7222, 0.4798], ["F", "1a", 0.3793, 0.959, 0.8396], ["F", "1a", 0.5843, 0.5753, 0.1263], ["F", "1a", 0.7239, 0.3244, 0.4756], ["F", "1a", 0.909, 0.9007, 0.7909], ["F", "1a", 0.9615, 0.3799, 0.8373]], "relaxed_in": "r²SCAN+U (U = 2.5 eV on Fe)", "before_relaxation": {"source": "a calculated one from the Materials Project", "space_group": "P1", "cell": {"a": 5.717, "b": 5.747, "c": 7.448, "alpha": 72.03, "beta": 71.62, "gamma": 73.73}, "sites": [["Fe", "1a", 0, 0, 0], ["Fe", "1a", 0.0167, 0.0155, 0.4998], ["Fe", "1a", 0.3405, 0.3328, 0.6658], ["Fe", "1a", 0.3739, 0.3098, 0.1693], ["Fe", "1a", 0.6609, 0.6512, 0.813], ["Fe", "1a", 0.6913, 0.7008, 0.3399], ["O", "1a", 0.2396, 0.2291, 0.4572], ["O", "1a", 0.4412, 0.4319, 0.8798], ["O", "1a", 0.6492, 0.0226, 0.1696], ["O", "1a", 0.7911, 0.7808, 0.5351], ["F", "1a", 0.0439, 0.6179, 0.1737], ["F", "1a", 0.1153, 0.1001, 0.2044], ["F", "1a", 0.3258, 0.7101, 0.4898], ["F", "1a", 0.3742, 0.9574, 0.8406], ["F", "1a", 0.5853, 0.5681, 0.1317], ["F", "1a", 0.7184, 0.3222, 0.4865], ["F", "1a", 0.911, 0.8929, 0.7895], ["F", "1a", 0.9675, 0.3761, 0.8346]]}}, "values": {"formation_energy_eV_per_atom": -2.204, "energy_above_hull_meV_per_atom": 54, "band_gap_eV": 0.87, "gap_is_direct": false, "least_direct_gap_eV": 1.24, "density_g_per_cm3": 4.47, "volume_Å3_per_atom": 11.37, "magnetic_order": "ferrimagnetic", "kind_of_order_is_decided_in_this_method": true, "net_moment_μB_per_formula_unit": 1.0, "dimensions_of_bonding": 3, "is_polar": true, "nearest_neighbours_Å": {"Fe–O": 1.85, "Fe–F": 1.98}, "neighbours": {"Fe1": "1 O at 2.00 Å and 5 F at 2.00 to 2.12 Å [FeOF₅ octahedron, angles 85 to 96°]", "Fe2 and Fe3": "2 O at 1.88 to 2.02 Å and 4 F at 1.99 to 2.16 Å [FeO₂F₄ octahedron, angles 77 to 105°]", "Fe4": "3 O (1 at 1.85 and 2 at 2.01 Å) and 3 F (1 at 2.03, 1 at 2.08 and 1 at 2.14 Å) [FeO₃F₃ octahedron, uneven bonds, angles 78 to 101°]", "Fe5 and Fe6": "2 O at 1.86 to 1.91 Å and 4 F at 1.98 to 2.20 Å [FeO₂F₄ octahedron, uneven bonds, angles 74 to 116°]", "O1, O2 and O4": "3 Fe at 1.86 to 2.02 Å", "O3": "3 Fe (1 at 1.85, 1 at 1.86 and 1 at 2.00 Å)", "F1, F3, F4, F6 and F8": "3 Fe at 1.98 to 2.16 Å", "F2": "3 Fe (1 at 2.00, 1 at 2.02 and 1 at 2.08 Å)", "F5": "3 Fe (1 at 2.03, 1 at 2.15 and 1 at 2.16 Å)", "F7": "3 Fe (1 at 1.99, 1 at 2.00 and 1 at 2.20 Å)"}, "shortest_distances_of_other_pairs_Å": {"Fe–Fe": 2.86}, "lowest_mixture_of_other_formulas": [{"formula": "Fe2O3", "space_group": "R-3c", "share_of_atoms": 0.37, "formation_energy_eV_per_atom": -1.703, "structure_is_from": "the Materials Project"}, {"formula": "FeF2", "space_group": "P4_2/mnm", "share_of_atoms": 0.333, "formation_energy_eV_per_atom": -2.537, "structure_is_from": "the Materials Project"}, {"formula": "FeF3", "space_group": "R-3c", "share_of_atoms": 0.296, "formation_energy_eV_per_atom": -2.638, "structure_is_from": "the Materials Project"}], "energy_above_that_mixture_meV_per_atom": 54}, "notes_on_the_results": {"notes": ["Through its 1 O and 5 F, Fe1 shares edges with 2 Fe, and corners with 8 Fe (Fe–O/F–Fe 127 to 133°). Through their 2 O and 4 F, Fe2, Fe3, Fe5 and Fe6 each share edges with 2 Fe, and corners with 8 Fe (Fe–O/F–Fe 122 to 141°). Through its 3 O and 3 F, Fe4 shares edges with 2 Fe, and corners with 8 Fe (Fe–O/F–Fe 128 to 141°).", "Another structure of this formula, one from the Materials Project in space group C2, lies 18 meV per atom below the crystal. That structure has a formation energy of −2.222 eV per atom and 11.3 Å³ per atom, and is listed with 18 atoms in its primitive cell. On its own mesh of k-points, that structure's gap is 0.8 eV in r²SCAN+U (a full calculation may find another magnetic order, and a gap that differs by about 1 eV).", "Occupations of the d shells' natural orbitals, out of 1 for each spin, with U = 2.5 eV on Fe: Fe1, majority 1.00 × 3, 0.99, 0.98 and minority 0.96, 0.11, 0.08, 0.04, 0.03; Fe2, majority 1.00 × 2, 0.99 × 3 and minority 0.27, 0.18, 0.15, 0.10, 0.05; Fe3, majority 1.00, 0.99 × 3, 0.97 and minority 0.99, 0.14, 0.05 × 2, 0.04; Fe4, majority 1.00, 0.99 × 4 and minority 0.27, 0.17, 0.15, 0.11, 0.07. Other sites are left out.", "The electrons with a U may settle in several states, and this is the lowest that a search found in this cell.", "The band gap runs from the top of the valence bands at Γ in the majority spin to the bottom of the conduction bands at the zone-boundary point k = (0, 0, 0.5) in the other. The least direct gap within one spin lies at the zone-boundary point k = (0.5, 0.5, 0). Here k is in the reciprocal axes of the conventional cell."]}, "run_times": {"relaxation_and_ground_state": ["The learned potential PET-OMat, first guess at the structure, which DFT may not use (18 atoms): 18 s on 4 vCPUs (Intel Xeon).", "r²SCAN+U single point, 56 runs: from 16 s (18 atoms, 100 k-points, light settings) to 2.8 min (36 atoms, 48 k-points, spin-polarised, light settings) on 16 vCPUs, summing to 71 min.", "r²SCAN+U single point, 2 runs (18 atoms, 32 k-points, spin-polarised, light settings): 37 to 51 s each on 4 vCPUs (Intel Xeon).", "r²SCAN+U search for the lowest filling of the orbitals, 2 runs (18 atoms, 18 k-points, spin-polarised, light settings): 93 s to 25 min each on 4 vCPUs (Intel Xeon).", "r²SCAN+U relaxation, 4 runs (spin-polarised, 7 steps): from 88 s (36 atoms, 30 k-points) to 2.9 min (18 atoms, 100 k-points) on 16 vCPUs, summing to 7.5 min.", "r²SCAN+U single point with band energies, 2 runs (18 atoms, 196 k-points, spin-polarised): 52 s (bands at 84 k-points) and 3.4 min (bands at 307 k-points) on 16 vCPUs (Intel Xeon).", "Together these used 24 vCPU-hours."]}}